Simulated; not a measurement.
{"formula": "KFe3(SO4)2(OH)6", "space_group": "R-3m", "property": "lattice thermal conductivity", "of": {"temperature_K": 600}, "method": {"name": "the phonons' Boltzmann equation with three-phonon, four-phonon and isotope scattering but none by spins, and wave-like tunnelling between branches, on forces from r²SCAN+U", "program": "The DFT code, phono3py 4.13 and FourPhonon 1.3, with our own scripts for the force constants", "known_error": "In our tests near 300 K, some in PBEsol, crystals that were too anharmonic for this method or had imaginary modes came out at 0.3 to 4 times the measured value."}, "notes": ["The crystal is taken as perfectly ordered, and any mixing of its elements on one kind of site, as in a solid solution, would usually lower the conductivity, and greatly if their masses differ widely.", "An element's sites are numbered in the order in which the structure lists them.", "Wavevectors q are in the reciprocal axes of the conventional cell.", "The remaining notes are on the crystal's structure and ground state.", "In our tests on oxides, the gap in r²SCAN with a U missed measured ones by 0.5 eV on average, and was about as often too wide as too narrow.", "r²SCAN+U can choose the wrong magnetic order, or give one to a crystal that really has none."], "caution": "Some of these results are doubtful; see the notes after them.", "structure": {"cell": {"a": 7.335, "c": 17.155}, "sites": [["K", "3a", 0, 0, 0], ["Fe", "9d", 0.5, 0, 0.5], ["H", "18h", 0.1366, 0.8634, 0.5552], ["S", "6c", 0, 0, 0.3092], ["O", "6c", 0, 0, 0.3947], ["O", "18h", 0.1103, 0.8897, 0.7199], ["O", "18h", 0.1273, 0.8727, 0.1356]], "relaxed_in": "r²SCAN+U (U = 2.5 eV on Fe)", "starting_structure": "a calculated one from the Materials Project"}, "values": {"conductivity_W_per_m_K": null}, "ground_state": {"method": "r²SCAN+U", "program": "dft", "energy_above_hull_meV_per_atom": 0, "magnetic_order": "ferrimagnetic", "kind_of_order_is_decided_in_this_method": false}, "notes_on_the_results": {"notes": ["The conductivity isn't settled, since the calculation gives its phonons a mean width of 22.0% of their frequencies, counting none as over 100%, which is too wide for the method, whose limit is 8%. That width may be the method's error, since the crystal has stiff bonds, with phonons up to 3607 cm⁻¹, and where such bonds swing, as in a molecular ion, this method can overstate four-phonon scattering. Without four-phonon scattering, whose calculated rates are unsure once they are so high, the mean width would be 3.5%. The fitted force constants give no imaginary phonon.", "The solution itself came to 1.84 W/(m K), as a mean over directions. That and the figures below may be far off, and count as no values. In our tests, crystals that were too anharmonic mostly came out at 0.4 to 0.9 times their measured conductivities, but CuI at 4 times. The force constants were fitted to the forces in 54 randomly displaced supercells, with Born charges found by perturbation theory with PBEsol+U, on the crystal as relaxed in that, with a U of 3.5 eV on Fe.", "By direction, the solution came to 2.13 W/(m K) in the plane of a and b, and 1.26 along c.", "The forces are those of the ferrimagnetic state that was calculated, at 0 K. Its spins then have less symmetry than the crystal, so the fit averages the force constants over their domains, and misses the harmonic forces by 0.6%. Heat that the spins carry is left out, and so is their scattering of phonons. That scattering would lower the lattice's part, above all where the spins are disordered. In our test at 300 K, MnF₂, MnO and MnTe, and NiO and Fe₂O₃ with a U, came out at 0.7 to 1.4 times their measured conductivities, but Cr₂O₃ at 3.4 times.", "The heat capacity is 3.23 MJ/(m³ K). In displacements as large as classical thermal motion's, the cubic forces are 23% of the harmonic ones. The strongest bonds set that figure, which says little of a loosely held atom. Over all the modes, most of which carry little heat, the phonons' widths are on average 22.0% of their frequencies, and would be 3.5% without four-phonon scattering. Four-phonon collisions make 29% of the scattering of those that carry the heat.", "Half of the heat is carried by phonons below 59 cm⁻¹, and nine tenths below 161, in a spectrum that reaches 3607 and whose widest gap runs from 1214 to 3551. Half is carried by free paths of over 10 nm, in modes that hold 0.38% of the heat capacity. Half is carried by phonons that are faster than 3.0 km/s, and half by those that live longer than 2.5 ps. These medians follow whichever modes still carry the heat, so more scattering can raise them.", "By frequency, in steps of 50 cm⁻¹ from zero, the shares of the heat are 45, 40, 4, 2, 1, 2 and 1%, with 5% above 350. By branch, counted from the lowest at each wavevector, the first 6 carry 25, 32, 26, 1, 1 and 0%, and the other 72 together 13%.", "These are the 8 modes with the largest shares of the heat on this mesh of 225 wavevectors, each with its number of equivalent wavevectors, its frequency, speed and lifetime, and their joint share: branch 2 at q = (1/5, 0, 0), ×6, 40 cm⁻¹, 3.1 km/s, 12 ps, 10.5%; branch 3 at q = (1/5, 0, 0), ×6, 67 cm⁻¹, 5.7 km/s, 2.5 ps, 7.2%; branch 1 at q = (1/5, 0, 0), ×6, 35 cm⁻¹, 3.2 km/s, 7.6 ps, 7.2%; branch 2 at q = (1/5, 0, 1/3), ×6, 44 cm⁻¹, 3.0 km/s, 7.8 ps, 4.9%; branch 2 at q = (0, 1/5, 1/3), ×6, 45 cm⁻¹, 3.0 km/s, 6.4 ps, 4.1%; branch 3 at q = (1/5, 0, 1/3), ×6, 73 cm⁻¹, 5.3 km/s, 2.0 ps, 4.0%; branch 3 at q = (0, 1/5, 1/3), ×6, 72 cm⁻¹, 5.3 km/s, 1.9 ps, 3.9%; branch 1 at q = (0, 1/5, 1/3), ×6, 39 cm⁻¹, 2.8 km/s, 6.6 ps, 3.7%. The modes nearest Γ also stand for the longer waves that the mesh misses, so their shares, and those of the lowest frequencies, depend on the mesh. The four-phonon rates are sampled at random, so the lifetime and share of a mode that is scattered mostly that way can be far off.", "It would be 27% higher without four-phonon scattering, the same with one isotope of each element, and the same by relaxation times, which treat every collision as resisting the flow. Tunnelling between modes gives 48% of it, or 0.89 W/(m K), which is left out of the shares of the heat above. Our own correction for the longest sound waves, which phono3py's mesh samples poorly, gives 11% of the conductivity. In grains of 100 nm, whose walls scatter every phonon, it is 1.70 W/(m K), or 92% as much. That includes 0.89 W/(m K) of tunnelling, which was calculated again with the walls' scattering added to the modes' widths. Of the heat in those grains, tunnelling aside, half is carried below 67 cm⁻¹ and nine tenths below 212, and the lowest three branches carry 80%. With tunnelling, the conductivity within such a grain is 1.97 W/(m K) along a, 1.97 along b and 1.15 along c. Tunnelling isn't calculated again for the mean values without four-phonon scattering and with one isotope of each element, but is held at 0.89 W/(m K).", "By the fitted force constants, the lowest optical mode at Γ is 93 cm⁻¹, with 65% of its kinetic energy on K, 18% on Fe and 13% on O; and the lowest mode of the waves that double the cell, at q = (1/2, 0, 1/2), is 63 cm⁻¹, moving the atoms mostly perpendicular to c, with 39% of its kinetic energy on O (19% on O3 and 19% on O2), 32% on Fe and 25% on K. A mode can be low because its atoms are heavy, so these shares needn't show which atom is held most loosely.", "At 600 K its phonons are strongly damped. Heat then also shifts their frequencies, which is left out, and can change the value by a third or more. The widths and the four-phonon share may be too high, and the conductivity too low, since the crystal has stiff bonds, with phonons up to 3607 cm⁻¹, and where such bonds swing, as in a molecular ion, this method can overstate four-phonon scattering. Hydrogen's zero-point motion is large, and its effect on the force constants is left out. In our test, r²SCAN gave LiH 1.5 times its measured conductivity, and NaH 3 times a pressed pellet's.", "A separate calculation of its harmonic spectrum, by frozen waves, found no imaginary mode at its own wavevectors.", "The remaining notes are on the crystal's structure and ground state.", "Learned potentials relaxed some other structures of this formula and put them higher, and DFT didn't calculate them, so one may still be lower.", "The magnetic order is undecided, since the lowest states are too close to rank with confidence.", "The gap depends on the order: in r²SCAN+U and on the same k-points, another state, with opposed spins and no net moment, has a gap that is 0.34 eV wider.", "A non-collinear magnetic order, of which none was calculated, is likely to be lower.", "In its magnetic order, a distortion shifts atoms by up to 0.01 Å, which is averaged out in the structure that is given."]}, "run_times": {"this_property": ["Drawing of randomly displaced supercells: 3 s on 4 vCPUs (AMD EPYC).", "r²SCAN+U single point, 58 runs (spin-polarised): from 8 s (78 atoms, 4 k-points) to 65 s (130 atoms, 4 k-points) on 16 vCPUs, summing to 20 min.", "PBEsol+U single point (26 atoms, 48 k-points, spin-polarised): 17 s on 4 vCPUs (AMD EPYC).", "PBEsol+U single point (26 atoms, 144 k-points, spin-polarised): 14 s on 16 vCPUs (AMD EPYC).", "PBEsol+U relaxation (26 atoms, 48 k-points, spin-polarised, 7 steps): 18 s on 16 vCPUs (AMD EPYC).", "PBEsol+U single point with band energies, 2 runs (26 atoms, 144 k-points, spin-polarised): 21 s (bands at 78 k-points) and 22 s (bands at 36 k-points) on 16 vCPUs (AMD EPYC).", "PBEsol+U DFPT permittivity and Born charges with their ground state (26 atoms, 60 k-points, further k-points of its own for the field's response, spin-polarised): 50 s on 16 vCPUs (AMD EPYC).", "phono3py and FourPhonon, phonon Boltzmann transport with three-phonon scattering and randomly sampled four-phonon processes, after a fit of force constants to given forces (26 atoms, 225 three-phonon q-points): 2.8 min on 16 vCPUs (AMD EPYC).", "Together these used 6.7 vCPU-hours."]}}